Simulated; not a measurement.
{"formula": "Hf5Fe4Ru", "space_group": "P4/mmm", "property": "altermagnetism and spin splitting", "method": {"name": "r²SCAN", "program": "dft", "known_error": "Its classing of a given order agreed with a second analysis for all 137 antiferromagnets in our tests, so it is as sure as the calculated order and structure."}, "notes": ["The values leave out spin–orbit coupling.", "The remaining notes are on the crystal's structure and ground state.", "r²SCAN puts the magnetic metals Cr, Fe and Co too low in energy beside many of their compounds, so one that has been made can seem unstable, most of all where that element is among its competing phases.", "r²SCAN can give a metal moments that are too large, or that the real one lacks, and can choose the wrong order."], "values": {"is_altermagnet": false, "largest_spin_moment_within_a_sphere_μB": 1.1}, "structure": {"cell": {"a": 3.169, "c": 15.673}, "sites": [["Hf", "1a", 0, 0, 0], ["Hf", "2g", 0, 0, 0.1977], ["Hf", "2g", 0, 0, 0.3954], ["Fe", "2h", 0.5, 0.5, 0.0992], ["Fe", "2h", 0.5, 0.5, 0.2975], ["Ru", "1d", 0.5, 0.5, 0.5]], "relaxed_in": "r²SCAN", "starting_structure": "a calculated one from the Alexandria database"}, "ground_state": {"method": "r²SCAN", "program": "dft", "energy_above_hull_meV_per_atom": 52, "magnetic_order": "antiferromagnetic"}, "notes_on_the_results": {"notes": ["In the calculated order, spins are opposed in all of the Fe1–Fe1 pairs at 3.11 Å and in all of the Fe1–Fe2 pairs at 3.11 Å. An element's sites are numbered as they come in the structure. The real crystal's pattern can be another.", "It isn't an altermagnet, since an inversion takes one spin's atoms to the other's, which makes the two spins' bands the same at every k-point. None of the orders that were searched is one."]}}